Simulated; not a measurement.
{"formula": "K2Sn2S5", "space_group": "C2/c", "property": "infrared spectrum", "method": {"name": "r²SCAN+rVV10, from the harmonic vibrations at Γ and the Born charges, with the response to a field in r²SCAN", "program": "dft", "known_error": "In our tests of r²SCAN on 200 measured infrared and Raman lines of 41 crystals, half of the frequencies were within 1.6% and nine in ten within 7%, soft ones worst, but no intensity was compared with a measurement."}, "notes": ["By symmetry, the optical modes are 13Ag + 14Bg, seen in Raman spectra alone; and 12Au + 12Bu, seen in infrared spectra alone.", "Only a few kinds of bond are examined in naming a mode's motion, so it may also stretch others.", "The lines are at their harmonic, transverse frequencies. Stability away from Γ wasn't calculated. Intensities are areas, averaged over directions and for a mole of the formula as it's written. A relative one has the largest as 100, and is null where symmetry forbids the line. Brackets give the direction of the field that is absorbed. Only the main shares of the kinetic energy are given.", "The values leave out spin–orbit coupling.", "The remaining notes are on the crystal's structure and ground state.", "The gap in r²SCAN+rVV10 is typically 20 to 30% too narrow, by our tests."], "caution": "Some of these results are doubtful; see the notes after them.", "values": {"infrared_active_lines": 24, "strongest_line_cm-1": 217, "its_intensity_km_per_mol": 463, "total_intensity_km_per_mol": 2686, "highest_polar_longitudinal_frequency_cm-1": 364, "lines": [{"frequency_cm-1": 54, "symmetry": "Au (∥ b)", "relative_intensity": 3, "raman_active": false, "kinetic_energy": "Sn 55%, S 33%"}, {"frequency_cm-1": 55, "symmetry": "Bu (⊥ b)", "relative_intensity": 2, "raman_active": false, "kinetic_energy": "Sn 59%, S 29%"}, {"frequency_cm-1": 56, "symmetry": "Bg", "relative_intensity": null, "raman_active": true, "kinetic_energy": "K 52%, S 43%"}, {"frequency_cm-1": 72, "symmetry": "Ag", "relative_intensity": null, "raman_active": true, "kinetic_energy": "K 55%, S 36%"}, {"frequency_cm-1": 73, "symmetry": "Bg", "relative_intensity": null, "raman_active": true, "kinetic_energy": "Sn 55%, S 40%"}, {"frequency_cm-1": 75, "symmetry": "Au (∥ b)", "relative_intensity": 2, "raman_active": false, "kinetic_energy": "K 71%, Sn 21%"}, {"frequency_cm-1": 80, "symmetry": "Bu (⊥ b)", "relative_intensity": 6, "raman_active": false, "kinetic_energy": "S 52%, K 43%"}, {"frequency_cm-1": 80, "symmetry": "Ag", "relative_intensity": null, "raman_active": true, "kinetic_energy": "K 75%, S 16%"}, {"frequency_cm-1": 84, "symmetry": "Ag", "relative_intensity": null, "raman_active": true, "kinetic_energy": "Sn 73%, S 15%"}, {"frequency_cm-1": 86, "symmetry": "Bg", "relative_intensity": null, "raman_active": true, "kinetic_energy": "K 38%, S 32%, Sn 30%"}, {"frequency_cm-1": 93, "symmetry": "Bu (⊥ b)", "relative_intensity": 4, "raman_active": false, "kinetic_energy": "K 77%, Sn 18%"}, {"frequency_cm-1": 99, "symmetry": "Bg", "relative_intensity": null, "raman_active": true, "kinetic_energy": "K 61%, S 20%, Sn 19%"}, {"frequency_cm-1": 99, "symmetry": "Au (∥ b)", "relative_intensity": 3, "raman_active": false, "kinetic_energy": "Sn 42%, S 34%, K 24%"}, {"frequency_cm-1": 100, "symmetry": "Ag", "relative_intensity": null, "raman_active": true, "kinetic_energy": "S 55%, K 45%"}, {"frequency_cm-1": 104, "symmetry": "Au (∥ b)", "relative_intensity": 0, "raman_active": false, "kinetic_energy": "K 90%"}, {"frequency_cm-1": 109, "symmetry": "Bg", "relative_intensity": null, "raman_active": true, "kinetic_energy": "Sn 53%, S 41%"}, {"frequency_cm-1": 112, "symmetry": "Bu (⊥ b)", "relative_intensity": 0, "raman_active": false, "kinetic_energy": "S 57%, K 31%"}, {"frequency_cm-1": 118, "symmetry": "Bg", "relative_intensity": null, "raman_active": true, "kinetic_energy": "K 44%, S 40%, Sn 16%"}, {"frequency_cm-1": 120, "symmetry": "Ag", "relative_intensity": null, "raman_active": true, "kinetic_energy": "K 61%, S 32%"}, {"frequency_cm-1": 122, "symmetry": "Au (∥ b)", "relative_intensity": 0, "raman_active": false, "kinetic_energy": "K 37%, S 34%, Sn 29%"}, {"frequency_cm-1": 136, "symmetry": "Bu (⊥ b)", "relative_intensity": 9, "raman_active": false, "kinetic_energy": "K 51%, S 26%, Sn 23%"}, {"frequency_cm-1": 138, "symmetry": "Ag", "relative_intensity": null, "raman_active": true, "kinetic_energy": "Sn 65%, S 20%, K 16%"}, {"frequency_cm-1": 145, "symmetry": "Bg", "relative_intensity": null, "raman_active": true, "kinetic_energy": "K 47%, S 43%"}, {"frequency_cm-1": 150, "symmetry": "Bu (⊥ b)", "relative_intensity": 52, "raman_active": false, "kinetic_energy": "S 70%, K 25%"}, {"frequency_cm-1": 162, "symmetry": "Au (∥ b)", "relative_intensity": 4, "raman_active": false, "kinetic_energy": "S 55%, K 37%"}, {"frequency_cm-1": 166, "symmetry": "Ag", "relative_intensity": null, "raman_active": true, "kinetic_energy": "Sn 77%, S 20%"}, {"frequency_cm-1": 168, "symmetry": "Bg", "relative_intensity": null, "raman_active": true, "kinetic_energy": "Sn 69%, S 23%"}, {"frequency_cm-1": 179, "symmetry": "Bg", "relative_intensity": null, "raman_active": true, "kinetic_energy": "S 63%, K 36%"}, {"frequency_cm-1": 181, "symmetry": "Bu (⊥ b)", "relative_intensity": 57, "raman_active": false, "kinetic_energy": "S 72%, K 26%"}, {"frequency_cm-1": 183, "symmetry": "Ag", "relative_intensity": null, "raman_active": true, "kinetic_energy": "S 59%, K 32%"}, {"frequency_cm-1": 191, "symmetry": "Au (∥ b)", "relative_intensity": 20, "raman_active": false, "kinetic_energy": "S 84%"}, {"frequency_cm-1": 203, "symmetry": "Bg", "relative_intensity": null, "raman_active": true, "kinetic_energy": "S 98%", "motion": "stretches Sn–S"}, {"frequency_cm-1": 207, "symmetry": "Bu (⊥ b)", "relative_intensity": 70, "raman_active": false, "kinetic_energy": "S 79%, Sn 19%", "motion": "stretches Sn–S"}, {"frequency_cm-1": 217, "symmetry": "Au (∥ b)", "relative_intensity": 100, "raman_active": false, "kinetic_energy": "S 79%, Sn 20%", "motion": "stretches Sn–S"}, {"frequency_cm-1": 222, "symmetry": "Ag", "relative_intensity": null, "raman_active": true, "kinetic_energy": "S 96%", "motion": "stretches Sn–S"}, {"frequency_cm-1": 268, "symmetry": "Ag", "relative_intensity": null, "raman_active": true, "kinetic_energy": "S 82%, Sn 17%", "motion": "stretches Sn–S"}, {"frequency_cm-1": 269, "symmetry": "Au (∥ b)", "relative_intensity": 24, "raman_active": false, "kinetic_energy": "S 90%", "motion": "stretches Sn–S"}, {"frequency_cm-1": 277, "symmetry": "Bu (⊥ b)", "relative_intensity": 31, "raman_active": false, "kinetic_energy": "S 91%", "motion": "stretches Sn–S"}, {"frequency_cm-1": 286, "symmetry": "Au (∥ b)", "relative_intensity": 4, "raman_active": false, "kinetic_energy": "S 90%", "motion": "stretches Sn–S"}, {"frequency_cm-1": 295, "symmetry": "Bg", "relative_intensity": null, "raman_active": true, "kinetic_energy": "S 92%", "motion": "stretches Sn–S"}, {"frequency_cm-1": 306, "symmetry": "Ag", "relative_intensity": null, "raman_active": true, "kinetic_energy": "S 92%", "motion": "stretches Sn–S"}, {"frequency_cm-1": 312, "symmetry": "Bu (⊥ b)", "relative_intensity": 21, "raman_active": false, "kinetic_energy": "S 93%", "motion": "stretches Sn–S"}, {"frequency_cm-1": 314, "symmetry": "Bu (⊥ b)", "relative_intensity": 90, "raman_active": false, "kinetic_energy": "S 83%, Sn 17%", "motion": "stretches Sn–S"}, {"frequency_cm-1": 326, "symmetry": "Bg", "relative_intensity": null, "raman_active": true, "kinetic_energy": "S 92%", "motion": "stretches Sn–S"}, {"frequency_cm-1": 335, "symmetry": "Au (∥ b)", "relative_intensity": 3, "raman_active": false, "kinetic_energy": "S 84%, Sn 16%", "motion": "stretches Sn–S"}, {"frequency_cm-1": 337, "symmetry": "Bu (⊥ b)", "relative_intensity": 64, "raman_active": false, "kinetic_energy": "S 75%, Sn 25%", "motion": "stretches Sn–S"}, {"frequency_cm-1": 343, "symmetry": "Ag", "relative_intensity": null, "raman_active": true, "kinetic_energy": "S 89%", "motion": "stretches Sn–S"}, {"frequency_cm-1": 345, "symmetry": "Bg", "relative_intensity": null, "raman_active": true, "kinetic_energy": "S 86%", "motion": "stretches Sn–S"}, {"frequency_cm-1": 349, "symmetry": "Au (∥ b)", "relative_intensity": 10, "raman_active": false, "kinetic_energy": "S 71%, Sn 28%", "motion": "stretches Sn–S"}, {"frequency_cm-1": 353, "symmetry": "Bg", "relative_intensity": null, "raman_active": true, "kinetic_energy": "S 88%", "motion": "stretches Sn–S"}, {"frequency_cm-1": 360, "symmetry": "Ag", "relative_intensity": null, "raman_active": true, "kinetic_energy": "S 89%", "motion": "stretches Sn–S"}]}, "structure": {"cell": {"a": 11.04, "b": 7.705, "c": 11.628, "beta": 108.19}, "sites": [["K", "8f", 0.2219, 0.1653, 0.3177], ["Sn", "8f", 0.0934, 0.3419, 0.9416], ["S", "4e", 0, 0.8236, 0.25], ["S", "8f", 0.02, 0.3677, 0.1191], ["S", "8f", 0.1965, 0.0476, 0.0396]], "relaxed_in": "r²SCAN+rVV10", "starting_structure": "a calculated one from the Materials Project"}, "ground_state": {"method": "r²SCAN+rVV10", "program": "dft", "energy_above_hull_meV_per_atom": 0, "magnetic_order": "none"}, "notes_on_the_results": {"notes": ["The second strongest line, at 314 cm⁻¹, is 90% as strong as the strongest, so a small error could make them change places.", "The Born charges, as means over directions and each element's atoms, are 1.23 for K, 3.46 for Sn and −1.88 for S. A line's dipole needn't follow from the mean Born charges, since their principal values run from 2.13 to 4.67 for Sn and from −2.93 to −1.16 for S."]}, "run_times": {"this_property": ["r²SCAN+rVV10 finite-difference Γ-point phonons with their ground state (18 atoms, 36 k-points): 1.8 min on 16 vCPUs (AMD EPYC).", "r²SCAN DFPT permittivity and Born charges with their ground state (18 atoms, 36 k-points, further k-points of its own for the field's response): 25 s on 16 vCPUs (AMD EPYC).", "Together these used 35 vCPU-minutes."]}}